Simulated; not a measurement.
{"formula": "Ni2ZnGe", "space_group": "Fm-3m", "property": "orbital make-up of the electronic states", "method": {"name": "r²SCAN, with Löwdin's projections of the states", "program": "our DFT code", "known_error": "In our tests on 61 crystals, our DFT code and VASP agreed within 0.05 eV on a centre and 1 point on a share nine times in ten, but another choice of orbitals often changes a share by 10 to 60% of itself, and typically moves a centre by 0.1 eV, or by 0.3 for an early metal's d and 0.7 for a metal's p."}, "notes": ["Our DFT code projects the states on free atoms' orbitals, made orthogonal by Löwdin's method, and our own script averages over energy, so counts and shares are approximate.", "A shell's centre is the mean energy of the middle 80% of its filled states, over all its element's atoms, and its marks are the means around their 10% and 90% points. Its count includes its share of the bonds, so a formally empty shell has one too.", "In our tests against measurement (in arXiv:1505.05245 and arXiv:2007.11150), r²SCAN put the d states of Zn and Cd 1.6 to 3.2 eV too high.", "Energies are from the Fermi level, and states are counted down to −12 eV, or −17 for Zn 3d, Ge 4s and Ge 4p. A shell may have gaps between its marks, so its centre is a mean and needn't be a level. Weight in a distant band can pull a mark far out, and the centre too.", "Densities of states are of both spins, and are converged to about 5%, except beside narrow peaks and in dips. Those at the Fermi level are averaged over about 0.1 eV, so beside a steep edge they take in its tail.", "The rest of the states lies in shells that aren't named, such as most elements' outer s, or in no orbital, as between the atoms. Most metals' empty p shells aren't projected on, so their neighbours' counts and shares take in part of that weight."], "structure": {"cell": {"a": 5.736}, "sites": [["Ni", "8c", 0.25, 0.25, 0.25], ["Zn", "4a", 0, 0, 0], ["Ge", "4b", 0.5, 0.5, 0.5]], "relaxed_in": "r²SCAN", "starting_structure": "a calculated one from the Materials Project"}, "values": {"filled_shells": {"Ni 3d": {"electrons_per_atom": 9.0, "centre_eV": -2.14, "lower_mark_eV": -4.0, "upper_mark_eV": -0.9}, "Zn 3d": {"electrons_per_atom": 10.0, "centre_eV": -7.92, "lower_mark_eV": -8.2, "upper_mark_eV": -7.1}, "Ge 4s": {"electrons_per_atom": 1.5, "centre_eV": -10.13, "lower_mark_eV": -11.9, "upper_mark_eV": -5.4}, "Ge 4p": {"electrons_per_atom": 3.5, "centre_eV": -4.87, "lower_mark_eV": -8.0, "upper_mark_eV": -1.5}}, "states_at_the_fermi_level_per_eV_per_atom": 0.44, "mean_states_per_eV_per_atom_in_ranges_from_the_fermi_level": {"−1.5 to 0 eV": 0.75, "−0.3 to 0 eV": 0.52, "0 to 0.3 eV": 0.4, "0 to 1.5 eV": 0.28}, "shares_at_the_fermi_level_percent": {"Ni 3d": 61, "Ge 4p": 21, "Ge 4s": 4, "Zn 3d": 1, "the rest": 13}, "states_at_the_fermi_level_per_eV_per_atom_of_its_element": {"Ni 3d": 0.54, "Zn 3d": 0.013, "Ge 4s": 0.066, "Ge 4p": 0.37}}, "ground_state": {"method": "r²SCAN", "program": "our DFT code", "energy_above_hull_meV_per_atom": 49, "magnetic_order": "none"}, "notes_on_the_results": {"notes": ["Within 1.5 eV of the Fermi level the density of states, per eV and atom and averaged over about 0.1 eV, is highest (2.57) at the lower end of that range. Within 1.5 eV of the Fermi level it is lowest (0.16) at the upper end of that range."]}, "run_times": {"this_property": ["Our DFT code, r²SCAN single point with density of states (4 atoms, 11×11×11 k-mesh, 20×20×20 k-mesh for the density of states): 10 s on 4 vCPUs (AMD EPYC)."]}}